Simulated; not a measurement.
{"formula": "Na3Sb", "space_group": "P6_3/mmc", "property": "an insulator's band gap by Slater's half-occupation idea, a semilocal stand-in for GW", "method": {"name": "the DFT-1/2 method, starting from the crystal as relaxed in r²SCAN+rVV10", "program": "VASP 6.6.1; Quantum ESPRESSO 7.5 for the free atoms' tabulated potentials", "run_in": "PBEsol-1/2", "in_general": "Ferreira, Marques and Teles's method (2008) adds to PBEsol the change in an atom's potential on losing half an electron, cut off to give the widest gap. It is self-consistent, without spin–orbit coupling. Against Tran and Blaha's measured gaps (2017), ours average 0.3 eV too wide for 32 semiconductors (at worst 1.0), and too narrow for five wide-gap oxides (0.5), seven wide-gap halides (1.0), and copper(I) oxide and halides (0.9). Quantum ESPRESSO's atomic code gives that change in the potential, and VASP the levels. Our own scripts trim the change, add it to the PAW data, choose the shells and radii, and find the band edges.", "caveats": ["Its base functional and its rule for d shells were kept here partly because the alternatives overshot measured gaps further, and this crystal may have been among those compared."]}, "structure": {"cell": {"a": 5.305, "c": 9.436}, "sites": [["Na", "2b", 0, 0, 0.25], ["Na", "4f", "1/3", "2/3", 0.5832], ["Sb", "2c", "1/3", "2/3", 0.25]], "relaxed_in": "r²SCAN+rVV10", "starting_structure": "a measured one from the Crystallography Open Database"}, "values": {"band_gap_in_PBEsol-1/2_in_eV": 1.81, "excess_of_the_least_direct_gap_over_the_band_gap_in_PBEsol-1/2_in_eV": 0}, "notes_on_the_results": {"notes": ["Band gap in PBEsol-1/2, by VASP, on the structure that r²SCAN+rVV10 gave: 1.81 eV, direct, at Γ.", "In plain PBEsol, the valence top's projection on the atoms' orbitals is 96% Sb p. Half an electron was taken from Sb 5p.", "The radius was scanned on a coarser k-mesh, where plain PBEsol gives a gap of 0.43 eV. With Sb 5p's potential cut off at 2.23, 2.61 and 3.05 Å, the gap is 1.50, 1.79 and 1.68 eV, so 2.70 Å was taken, at the peak of a curve through those.", "With the correction, the projection is 97% Sb p at the valence top, and 57% Sb s and 43% Na s at the conduction bottom. Only 33% of the bottom projects on the atoms' orbitals, so much of it lies outside their spheres, which those shares don't show.", "Band gap in r²SCAN+rVV10 itself, by our DFT code in the ground state: 0.98 eV, direct, at Γ."]}, "run_times": {"this_calculation": ["VASP, PBEsol-1/2 ground state and band-edge search, with the coarser runs that choose the correction (8 atoms, 108 k-points): 1.7 min on 16 vCPUs (Intel Xeon)."]}}